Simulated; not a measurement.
{"material": "amorphous Y₂O₃", "defect": "Ge in place of Y", "method": "These results are calculated by density functional theory, in the hybrid HSE06 unless a key names another functional. The film is modelled by 6 periodic cells, with no surface, which were chosen from 12 for a low energy and a wide gap. First the learned potential PET-MAD-S 1.6 quenched them from the melt at about 600 K/ps, with springs to keep hot anions from pairing. r²SCAN then aged each by keeping whichever of over 100 local disturbances lowered it, and r²SCAN+rVV10 relaxed it to zero stress. Plain r²SCAN then relaxed its atoms once more. Each site is a random Y atom of a cell. The film only relaxes about the defect, and isn't melted or annealed with it, so an impurity that was there during growth may be bonded otherwise. Our plane-wave PAW DFT code relaxed each charge at fixed volume and spin, first in r²SCAN (500 eV) from distorted starts and from the neighbouring charges' structures, and then in HSE06 (450 eV) from the best of those, at the k-point (¼, ¼, ¼), with Γ too for the band edges. Spin–orbit coupling and zero-point motion are left out. Charged cells have Kumagai and Oba's correction, and vertical levels that of Gake et al., both in our own code, with the film's dielectric constants from perturbation theory in r²SCAN, at Γ in one to three of its cells.", "known_error": "In our tests, mostly on vacancies, H and main-group guests in oxides and nitrides, a site's thermodynamic level in HSE06 moved by 0.05 eV in VASP at the same structures (root mean square), by 0.2 in a cell four times as large, and by 0.2 with 60% more starts, which moved a mean of six sites by 0.1. Most hardly moved, and a few by 1 eV or more. Those starts moved HSE06's vertical levels by 0.4 eV, and formation energies in both HSE06 and r²SCAN by 0.2, apart from two sites in Si₃N₄. Where we compared them, HSE06's gaps of such cells lay from about 1.5 eV under measured ones (SiO₂ and AlN) to about 1 over (Nb₂O₅), so whether a level near an edge is in a real film's gap isn't settled.", "check_against_measurements": "In HSE06, eleven vertical levels in amorphous oxides were 0.9 eV from measured absorption, photoemission and detrapping energies (root mean square), which misses our bar of 0.6, though an absorption also has the attraction that these leave out. The error in a change was 1.2 eV, against 2.1 for predicting none. HSE06's thermodynamic levels in two silicate glasses failed against redox potentials in melts: under 80% of pairs were in order, and changes were worse than predicting none. A melt compensates each charge and these cells don't, and the errors follow the defect's charge, by about 1 eV for each unit.", "definitions": "A level is the Fermi level at which two relaxed charges are equal in energy, whatever barrier lies between them. A vertical level keeps the atoms of its first charge, and has no attraction between electron and hole. Each method's edges are its own highest filled and lowest empty levels of the same cell with nothing added. They can be tail states, and they and the film's own traps can lie on the miscoordinated atoms that a fast quench leaves. U is the level at which a charge gains an electron less that at which it loses one. It is given only at sites where every carrier is on or beside the defect, and the spin on the Ge changes in both steps with no bond between anions made or broken, so its mean needn't be the difference of the mean levels. A carrier counts as spread if under about half of it lies in a sphere of 15 atoms' volume. So small a cell can't hold a shallow, hydrogen-like state. A state with no unpaired electron is spin-restricted. Each method has its own state of each charge, which is the lowest that it found, except that one with a spread carrier has to be 0.7 eV lower to count, and one with a carrier trapped elsewhere 0.5 eV. Charges that weren't tried can be lower, as the film itself can trap further carriers. A bond is any contact within 0.45 Å of the covalent radii's sum that no third atom bridges at over 80°. Formation energies have the Fermi level at the method's own valence edge, and exchange atoms with Ge and hcp Y. They leave out what the glass itself gained, where undoing the defect shows a gain. If the Ge held all the change, its formal valence would be the charge plus 3. An atom's spin or share is that in its Voronoi cell.", "charges_tried": ["+1", "0", "−1"], "site": "1 of 6", "caution": "Some of these results are doubtful; see the notes after them.", "place_angstrom": [11.13, 6.74, 6.16], "bonds_of_the_Y_that_was_there_in_r2scan": "O at 2.22, O at 2.23, O at 2.23, O at 2.23, O at 2.36, O at 2.46 Å", "the_host_cells_atoms_by_number_of_bonds_in_r2scan": {"O": {"3": 5, "4": 50, "5": 8}, "Y": {"5": 7, "6": 25, "7": 10}}, "structure_before_relaxing_made_from_the_r2scan_host": {"lattice_angstrom": [[11.447, -0.63, -0.244], [-0.638, 11.466, -0.022], [-0.244, -0.023, 11.673]], "positions_angstrom": {"O1": [-1.3, 8.05, 9.41], "O2": [4.0, 6.81, 1.07], "O3": [8.8, 2.86, 5.85], "O4": [5.78, 7.63, 10.73], "O5": [1.81, 8.59, 10.9], "O6": [0.43, 0.44, 5.36], "O7": [6.65, 5.48, 5.06], "O8": [5.07, 10.52, 9.45], "O9": [8.83, 3.55, 8.6], "O10": [-0.7, 9.16, 1.56], "O11": [3.19, 5.46, 10.07], "O12": [2.24, 10.98, 5.9], "O13": [8.28, -0.29, 6.14], "O14": [6.26, 0.09, 3.66], "O15": [3.52, 0.38, 0.17], "O16": [0.03, 3.44, 5.48], "O17": [-0.06, -0.43, 8.0], "O18": [3.64, 8.21, 5.31], "O19": [1.57, 3.21, 3.0], "O20": [1.84, 8.87, 2.62], "O21": [0.8, 0.23, 2.47], "O22": [4.72, 2.77, 2.0], "O23": [3.01, 5.08, 6.77], "O24": [7.94, 8.95, 0.89], "O25": [8.37, 0.71, 9.54], "O26": [5.53, 4.9, 7.53], "O27": [2.99, 2.26, 8.83], "O28": [9.39, 0.52, 3.33], "O29": [6.64, 1.1, 11.92], "O30": [5.51, 8.12, 3.34], "O31": [0.7, 2.22, -0.08], "O32": [1.08, 6.11, 1.84], "O33": [-0.35, 8.97, 4.67], "O34": [5.81, 2.56, 5.43], "O35": [0.27, 5.18, 10.81], "O36": [4.89, 10.85, 6.35], "O37": [9.27, 5.97, 3.02], "O38": [9.59, -0.06, 0.45], "O39": [6.35, 5.49, 1.85], "O40": [11.61, 1.63, 8.48], "O41": [9.11, 3.28, -0.02], "O42": [0.09, 5.55, 8.01], "O43": [2.23, 10.83, 8.69], "O44": [5.15, 9.82, 0.6], "O45": [5.81, 1.82, 8.56], "O46": [5.98, 4.23, 10.79], "O47": [6.59, 8.0, 6.32], "O48": [10.36, 3.0, 2.43], "O49": [-0.21, 10.53, -0.76], "O50": [1.36, 8.22, 7.58], "O51": [3.91, 5.42, 4.12], "O52": [2.92, 2.34, 5.83], "O53": [8.22, 9.22, 4.02], "O54": [7.69, 6.01, 8.68], "O55": [8.14, 9.51, 9.65], "O56": [3.49, 0.3, 3.05], "O57": [7.76, 3.11, 3.06], "O58": [9.33, 6.18, -0.13], "O59": [0.42, 6.11, 4.71], "O60": [4.09, 7.62, 8.34], "O61": [9.28, 5.51, 5.91], "O62": [2.62, 3.92, 0.46], "O63": [9.37, 8.07, 6.42], "Y64": [1.16, 10.48, 4.11], "Y65": [1.22, 10.2, 0.86], "Y66": [7.77, 1.39, 4.68], "Y67": [0.34, 4.14, 1.16], "Y68": [1.62, 0.89, 7.28], "Y69": [4.86, 6.48, 6.02], "Y70": [3.28, 9.46, 7.07], "Y71": [6.36, 11.52, 7.91], "Y72": [5.57, 5.92, 9.46], "Y73": [9.8, 5.29, 9.64], "Y74": [4.41, 0.82, 4.96], "Y75": [7.59, 4.46, 6.9], "Y76": [2.62, 1.95, 1.62], "Y77": [8.35, 4.93, 1.28], "Y78": [1.99, 4.41, 4.89], "Y79": [5.32, 0.27, 1.66], "Y80": [4.69, 4.58, 0.61], "Y81": [-2.12, 10.66, 2.46], "Y82": [8.75, 1.7, 1.48], "Y83": [0.02, 1.93, 3.84], "Y84": [0.39, 9.52, 9.13], "Y85": [10.55, 3.02, 7.24], "Y86": [8.13, 7.09, 4.72], "Y87": [9.85, 4.14, 4.25], "Y88": [2.1, 6.53, 0.02], "Y89": [10.53, 0.22, 10.05], "Y90": [3.43, 7.42, 3.22], "Y91": [7.4, 2.61, 10.11], "Y92": [9.57, 10.1, 5.76], "Y93": [6.12, 7.79, 1.3], "Y94": [7.08, 10.56, -0.57], "Y95": [2.21, 6.3, 8.28], "Y96": [4.32, 3.16, 7.29], "Y97": [4.16, 0.7, 9.82], "Y98": [1.54, 3.42, 10.1], "Y99": [4.05, 8.82, 10.4], "Y100": [8.08, 8.0, 8.1], "Y101": [6.09, 9.63, 4.83], "Y102": [5.78, 4.07, 3.63], "Y103": [9.33, 8.27, 11.15], "Y104": [-0.12, 7.55, 2.96], "Ge105": [11.13, 6.74, 6.16]}}, "gap_in_hse06_ev": 5.4, "gap_in_r2scan_ev": 4.39, "levels": [{"charges": "+1/0", "above_valence_edge_in_hse06_ev": 4.28, "below_conduction_edge_in_hse06_ev": 1.12, "above_valence_edge_in_r2scan_ev": 3.36}, {"charges": "0/−1", "above_valence_edge_in_hse06_ev": 2.28, "below_conduction_edge_in_hse06_ev": 3.13, "above_valence_edge_in_r2scan_ev": 1.57}, {"charges": "+1/−1", "above_valence_edge_in_hse06_ev": 3.28, "below_conduction_edge_in_hse06_ev": 2.12, "above_valence_edge_in_r2scan_ev": 2.46}], "vertical_levels": [{"from_charge": "0", "to_charge": "+1", "above_valence_edge_in_hse06_ev": 1.45, "below_conduction_edge_in_hse06_ev": 3.95}, {"from_charge": "0", "to_charge": "−1", "above_valence_edge_in_hse06_ev": 4.44, "below_conduction_edge_in_hse06_ev": 0.97}, {"from_charge": "−1", "to_charge": "0", "above_valence_edge_in_hse06_ev": 0.79, "below_conduction_edge_in_hse06_ev": 4.61}], "u_by_charge_in_hse06_ev": {"0": -2.01}, "states_in_hse06": [{"charge": "+1", "unpaired_electrons": 0, "lowest_of_the_charges_tried_at_fermi_levels": "below 3.28 eV", "correction_included_in_hse06_ev": 0.04, "bonds_of_the_added_Ge": "O at 1.75, O at 1.77, O at 1.78, O at 1.78 Å", "other_minima": [{"uncorrected_energy_over_this_in_hse06_ev": 0.22, "unpaired_electrons": 0}], "unpaired_electrons_tried_in_either_method": [0], "starts": {"HSE06": 2, "r²SCAN": 9}, "largest_force_ev_per_angstrom": 0.019, "relaxed_positions_of_atoms_that_moved_over_0.15_angstrom": {"O4": [5.63, 7.55, 10.8], "O6": [0.42, 0.65, 5.37], "O7": [6.92, 5.39, 5.06], "O10": [-0.67, 9.15, 1.34], "O16": [0.1, 3.66, 5.43], "O17": [-0.03, -0.74, 7.69], "O21": [0.86, 0.39, 2.34], "O30": [5.72, 7.85, 3.49], "O31": [0.62, 2.39, -0.03], "O32": [1.3, 6.26, 2.14], "O33": [-0.7, 9.62, 4.08], "O35": [0.15, 5.38, 11.15], "O40": [11.57, 1.43, 8.47], "O42": [0.47, 4.91, 8.56], "O46": [5.83, 4.18, 10.63], "O48": [10.36, 3.16, 2.47], "O49": [-0.25, 10.59, -0.92], "O50": [0.8, 7.86, 7.39], "O53": [8.06, 9.32, 3.95], "O55": [7.91, 9.38, 9.51], "O56": [3.53, 0.46, 3.07], "O58": [9.16, 6.2, -0.19], "O59": [0.16, 6.63, 4.93], "O60": [3.9, 7.75, 8.33], "O61": [9.87, 5.24, 6.57], "O63": [9.55, 7.78, 6.02], "Y64": [1.18, 10.7, 3.97], "Y67": [0.5, 4.27, 1.33], "Y71": [6.42, 11.38, 7.98], "Y78": [2.21, 4.2, 4.96], "Y86": [7.89, 7.21, 4.35], "Y89": [10.52, 0.38, 10.23], "Y92": [9.63, 10.08, 5.53], "Y98": [1.44, 3.54, 10.05], "Y100": [8.25, 7.97, 7.93], "Y104": [-0.12, 7.77, 2.96], "Ge105": [10.9, 6.63, 6.17]}}, {"charge": "0", "unpaired_electrons": 1, "carriers": "on or beside the defect", "bonds_of_the_added_Ge": "O at 1.80, O at 1.81, O at 1.82 Å", "atoms_with_most_spin": [{"atom": "Ge105", "spin": 0.45}, {"atom": "O50", "spin": 0.18, "from_the_added_atom_angstrom": 2.5, "bonds": "Y at 2.19, Y at 2.21, Y at 2.27 Å"}], "other_minima": [{"uncorrected_energy_over_this_in_hse06_ev": 0.2, "unpaired_electrons": 1}], "unpaired_electrons_tried_in_either_method": [1], "starts": {"HSE06": 2, "r²SCAN": 18}, "largest_force_ev_per_angstrom": 0.019, "relaxed_positions_of_atoms_that_moved_over_0.15_angstrom": {"O1": [-1.1, 8.0, 9.54], "O2": [3.81, 7.04, 1.21], "O4": [5.38, 7.09, 10.99], "O5": [1.84, 8.86, 10.88], "O6": [0.4, 0.57, 5.47], "O7": [6.81, 5.4, 5.1], "O8": [4.91, 10.48, 9.44], "O10": [-0.6, 8.96, 1.26], "O11": [2.75, 5.88, 10.29], "O16": [0.1, 3.56, 5.43], "O17": [-0.66, -1.12, 7.78], "O18": [3.85, 8.31, 5.35], "O19": [1.74, 3.21, 3.13], "O21": [0.86, 0.35, 2.35], "O22": [4.83, 2.49, 2.36], "O23": [3.15, 5.14, 6.88], "O25": [8.34, 0.53, 9.56], "O26": [5.76, 4.98, 7.78], "O27": [3.03, 2.48, 8.94], "O30": [5.65, 7.86, 3.48], "O31": [0.59, 2.51, -0.11], "O32": [1.25, 6.2, 2.24], "O33": [-0.74, 9.64, 3.98], "O35": [0.05, 5.47, 11.3], "O40": [11.62, 1.41, 8.4], "O41": [8.98, 3.21, 0.03], "O42": [0.37, 4.98, 8.58], "O43": [2.04, 11.04, 8.56], "O46": [6.12, 4.27, 10.8], "O47": [6.79, 8.02, 6.27], "O49": [-0.29, 10.69, -0.88], "O51": [3.97, 5.43, 4.27], "O52": [3.01, 2.44, 5.95], "O53": [8.01, 9.26, 3.87], "O54": [8.22, 6.07, 8.22], "O55": [7.67, 8.96, 9.6], "O58": [8.68, 6.14, -0.62], "O59": [0.4, 6.55, 4.94], "O60": [4.04, 7.74, 8.25], "O61": [9.81, 4.99, 6.22], "O62": [2.8, 3.9, 0.46], "O63": [9.58, 7.6, 5.75], "Y64": [1.2, 10.62, 4.0], "Y65": [1.15, 10.33, 0.74], "Y67": [0.59, 4.24, 1.38], "Y68": [1.71, 1.07, 7.19], "Y69": [4.97, 6.53, 6.2], "Y72": [6.56, 6.03, 9.6], "Y73": [9.94, 5.21, 9.54], "Y76": [2.82, 2.02, 1.69], "Y77": [8.16, 4.91, 1.09], "Y78": [2.14, 4.36, 5.03], "Y80": [4.59, 5.13, 0.22], "Y84": [0.31, 9.59, 9.01], "Y86": [7.86, 7.14, 4.33], "Y87": [9.73, 4.06, 4.16], "Y88": [1.83, 6.94, 0.22], "Y89": [10.54, 0.46, 10.22], "Y90": [3.35, 7.36, 3.34], "Y92": [9.54, 10.04, 5.43], "Y96": [4.45, 3.26, 7.45], "Y98": [1.46, 3.66, 10.09], "Y99": [4.03, 8.62, 10.33], "Y100": [8.53, 8.14, 7.77], "Y103": [9.23, 8.18, 11.02], "Y104": [-0.16, 7.71, 3.04], "Ge105": [10.92, 6.42, 6.15]}}, {"charge": "−1", "unpaired_electrons": 0, "carriers": "on or beside the defect", "lowest_of_the_charges_tried_at_fermi_levels": "above 3.28 eV", "correction_included_in_hse06_ev": 0.12, "bonds_of_the_added_Ge": "O at 1.84, O at 1.86, O at 1.89, Y at 3.24 Å", "unpaired_electrons_tried_in_either_method": [0, 2], "starts": {"HSE06": 1, "r²SCAN": 30}, "largest_force_ev_per_angstrom": 0.024, "relaxed_positions_of_atoms_that_moved_over_0.15_angstrom": {"O1": [-1.09, 7.98, 9.56], "O2": [3.77, 7.01, 1.29], "O3": [8.87, 2.77, 5.75], "O4": [5.34, 7.09, 11.06], "O5": [1.81, 8.91, 11.11], "O7": [6.84, 5.41, 5.11], "O8": [4.71, 10.35, 9.15], "O9": [8.83, 3.4, 8.66], "O10": [-0.65, 9.02, 1.29], "O11": [2.78, 5.94, 10.3], "O17": [-0.54, -1.22, 7.74], "O18": [3.81, 8.28, 5.52], "O19": [1.68, 3.2, 3.12], "O20": [1.74, 8.87, 2.8], "O21": [0.8, 0.36, 2.4], "O22": [4.73, 2.41, 2.58], "O23": [3.18, 5.08, 6.85], "O25": [8.31, 0.55, 9.56], "O26": [5.8, 4.8, 7.72], "O27": [3.02, 2.49, 8.92], "O30": [5.55, 7.96, 3.47], "O31": [0.57, 2.47, -0.08], "O32": [1.14, 6.18, 2.19], "O33": [-0.77, 9.62, 4.0], "O35": [0.06, 5.42, 11.27], "O36": [4.91, 11.04, 6.25], "O37": [9.19, 5.93, 2.88], "O39": [6.18, 5.49, 1.84], "O40": [11.6, 1.38, 8.43], "O41": [8.95, 3.23, 0.03], "O42": [0.42, 4.92, 8.61], "O43": [1.95, 11.16, 8.53], "O44": [5.18, 9.81, 0.43], "O45": [5.77, 1.69, 8.64], "O47": [6.84, 8.07, 6.24], "O49": [-0.26, 10.7, -0.88], "O50": [2.2, 8.43, 8.47], "O53": [7.99, 9.27, 3.84], "O54": [8.14, 6.08, 8.28], "O55": [7.73, 9.07, 9.56], "O56": [3.46, 0.12, 2.95], "O58": [8.73, 6.16, -0.56], "O59": [0.21, 6.36, 4.82], "O60": [4.65, 7.28, 8.34], "O61": [9.88, 4.99, 6.37], "O62": [2.81, 3.88, 0.46], "O63": [9.56, 7.51, 5.74], "Y64": [1.16, 10.61, 4.03], "Y65": [1.15, 10.35, 0.81], "Y67": [0.52, 4.23, 1.38], "Y68": [1.67, 1.1, 7.17], "Y69": [5.03, 6.52, 6.27], "Y70": [3.34, 9.73, 7.11], "Y72": [6.31, 6.09, 9.44], "Y74": [4.46, 0.96, 4.77], "Y75": [7.75, 4.38, 6.87], "Y76": [2.78, 2.02, 1.7], "Y77": [8.13, 4.94, 1.09], "Y78": [2.15, 4.33, 5.0], "Y80": [4.59, 5.17, 0.24], "Y86": [7.88, 7.15, 4.33], "Y88": [1.81, 6.94, 0.25], "Y89": [10.53, 0.44, 10.23], "Y90": [3.36, 7.38, 3.41], "Y92": [9.54, 9.99, 5.45], "Y93": [5.95, 7.94, 1.35], "Y96": [4.47, 3.18, 7.39], "Y98": [1.46, 3.61, 10.12], "Y99": [3.91, 8.47, 10.14], "Y100": [8.6, 8.1, 7.77], "Y103": [9.21, 8.19, 11.03], "Y104": [-0.2, 7.7, 3.04], "Ge105": [11.03, 6.41, 6.19]}}], "notes_on_the_results": {"caution": ["This cell began to crystallise in the search, at one charge or more, by the strength of its Bragg reflections. So its levels and bonds needn't be an amorphous film's, and its searched states are given no formation energy."]}}